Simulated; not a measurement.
{"formula": "Mo2Se3S", "space_group": "P3m1", "property": "point defect", "of": {"defect": "S on Mo's site", "site": ["Mo", "1a", 0, 0, 0]}, "method": {"name": "r²SCAN+rVV10 supercell at one k-point, searched from several starting structures in PBEsol, corrected for its size, and set against HSE06's band edges", "program": "VASP 6.6.1, with our DFT code for the band edges and the permittivity, and pydefect 0.10.1 for the correction", "known_error": "This sort of defect wasn't checked systematically, but donors' levels deeper than 0.1 eV were 0.4 eV from measured ones on average, and anion vacancies' 0.6 eV; formation energies were 0.5 eV off for Schottky and Frenkel pairs, nearly all in halides, and a like calculation of neutral oxygen vacancies was 0.8 eV off."}, "notes": ["Charges from +2 to −2 were calculated, in a supercell of 54 atoms whose images lie 9.8 Å apart. There, at one mean-value k-point, away from Γ, VASP relaxed 17 defect structures with PBEsol, and then, with r²SCAN+rVV10, the best at each charge that the defect held. A relaxation stops, often at its first step in the second functional, once it is predicted to gain under 4 meV more in the first or 8 meV in the second, and that gain is counted. One that runs out of steps may have up to 50 meV left. The size correction (after Kumagai and Oba) uses a static permittivity of 6.6 to 16.1 by axis. Of two sites it is on the one that is lowest at a charge of +2, by 0.71 eV in PBEsol. Its other charges were started only there, and on another site its levels may differ."], "caution": "Some of these results are doubtful; see the notes after them.", "structure": {"cell": {"a": 3.271, "c": 12.923}, "sites": [["Mo", "1a", 0, 0, 0], ["Mo", "1b", "1/3", "2/3", 0.4902], ["Se", "1a", 0, 0, 0.361], ["Se", "1a", 0, 0, 0.6193], ["Se", "1b", "1/3", "2/3", 0.8699], ["S", "1b", "1/3", "2/3", 0.117]], "relaxed_in": "r²SCAN+rVV10", "starting_structure": "a calculated one from the Open Quantum Materials Database"}, "values": {"host_band_gap_eV": 1.22, "stable_charges": [0, -1], "further_charges_may_be_stable": true, "transition_levels": [{"charges": "0/-1", "above_valence_band_eV": 0.71, "below_conduction_band_eV": 0.51}], "formation_energy_with_fermi_level_at_valence_band_top_eV": {"+1": 3.84, "0": 3.6, "-1": 4.31, "-2": 5.6}, "formation_energy_with_fermi_level_in_mid_gap_eV": 3.6, "growth_for_these_energies": {"favours_the_defect": "most", "chemical_potentials_from_elements_at_0_K_eV": {"S": -0.36, "Mo": -2.26}, "in_equilibrium_with": ["the phases into which the crystal would decompose, in its place", "elemental Se", "solid Mo₃Se₄S₂ from our own calculations"]}, "opposite_growth": {"chemical_potentials_from_elements_at_0_K_eV": {"S": -1.49, "Mo": 0.0}, "in_equilibrium_with": ["the phases into which the crystal would decompose, in its place", "elemental Mo", "solid MoSe₂ from the Materials Project"], "adds_to_formation_energy_eV": 3.39}, "unpaired_electrons": {"0": 0, "-1": 1}, "capture_of_a_carrier": {"charge_before": -1, "captures": "hole", "zero_phonon_line_eV": 0.71, "relaxation_energy_eV": 0.03, "mean_phonon_energy_meV": null, "huang_rhys_factor": null, "classical_barrier_to_nonradiative_capture_eV": null, "emission_peak_if_radiative_eV": 0.68, "emission_width_at_300_K_eV": 0.09}}, "ground_state": {"method": "r²SCAN+rVV10", "program": "our DFT code", "energy_above_hull_meV_per_atom": 7, "magnetic_order": "none"}, "notes_on_the_results": {"notes": ["Aligned by the mean electrostatic potential, HSE06's valence-band top lies 0.23 eV below r²SCAN+rVV10's, and its conduction-band bottom 0.12 eV above r²SCAN+rVV10's, whose gap is 0.86 eV with the supercell's settings. Unless it is said below, a deep level stays put while those edges move, so its depth changes by that edge's shift.", "No positive state was found to be stable in the gap (though the crossing (+1/0) lies only 0.24 eV inside the valence band).", "At a charge of 0, it has 2 S at 2.32 Å, 2 Se at 2.44 Å and 2 Mo at 2.62 Å, where Mo had 3 S at 2.42 Å and 3 Se at 2.53 Å, and lies 0.9 Å off the site. At a charge of −1, with one unpaired electron and 70% of the atoms' spin on two Mo, it has 2 S at 2.32 Å, 2 Se at 2.45 Å and 2 Mo at 2.62 Å, where Mo had 3 S at 2.42 Å and 3 Se at 2.53 Å, and lies 0.9 Å off the site.", "These energies put the crystal 7 meV per atom above its competing phases of other formulas, which is within the functional's error, so it is taken as level with them, which narrows the chemical potentials' range or fixes them.", "At a charge of −1 the defect can capture a hole from the valence-band top, which frees 0.71 eV. The atoms then move, by 1.2 amu^½ Å in mass-weighted distance, and give 0.03 eV to phonons, so the emission peaks at 0.68 eV. They relax too little within the cell for the phonons' energy to be told from noise, but by a classical estimate the band is 0.09 eV wide at half its height at 300 K. As it came, that energy is 34 meV, for a Huang–Rhys factor of 0.9, which is only for information. The two states' parabolas cross 4.0 eV up, which is the classical barrier to capture without light. Any error in HSE06's gap passes into these energies. With so little relaxation the barrier can't be told from noise either. In our tests in GaN, this method's emission peaks were 0.15 to 0.9 eV too low.", "A separate search, for the crystal's doping limits, found this defect lower, with a formation energy at the valence-band top of 3.32 eV at a charge of +1, though perhaps on another site. So a stable charge or a level may be missing or wrong here.", "At a charge of +1, where it isn't stable, the last carriers may be the band's own, which only so small a cell holds near the defect. Only the nearest neighbours are listed, so longer bonds may be left out.", "The remaining notes are on the crystal's structure and ground state.", "At its size, the gap in r²SCAN+rVV10 is typically 20 to 40% too narrow, by our tests, and can be under half the real one."]}, "run_times": {"this_property": ["Our DFT code, r²SCAN single point, 2 runs (6 atoms): 4 s (98 k-points) and 7 s (432 k-points) on 4 vCPUs (AMD EPYC).", "Our DFT code, r²SCAN single point with band energies, 3 runs (6 atoms, 225 k-points): from 5 s (bands at 12 k-points) to 13 s (bands at 123 k-points) on 4 vCPUs (AMD EPYC), summing to 27 s.", "Our DFT code, HSE06 single point with band energies (6 atoms, 144 k-points, bands at 2 k-points): 42 s on 16 vCPUs (AMD EPYC).", "Our DFT code, HSE06 single point (6 atoms, 144 k-points): 31 s on 16 vCPUs (AMD EPYC).", "Our DFT code, r²SCAN DFPT Γ-point phonons, permittivity and Born charges with their ground state (6 atoms, 225 k-points, 225-point k-mesh for the density and further k-points of its own for the field's response): 28 s on 16 vCPUs (AMD EPYC).", "pydefect, finite-size charge corrections, 15 runs: 2 to 3 s each on 4 vCPUs (AMD EPYC), summing to 36 s.", "Its runs, timed or not, include those on the perfect crystal, and any on an element, but not those behind its hull of competing phases."]}}